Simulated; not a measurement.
{"formula": "ErAsO4", "space_group": "I4_1/amd", "property": "band gap", "method": {"name": "HSE06, without phonons or spin–orbit coupling", "program": "our DFT code"}, "notes": ["Real 4f levels can lie within the gap, and absorb light below it.", "The remaining notes are on the crystal's structure and ground state.", "Er is calculated as trivalent, with its 4f electrons held in the core, so their moment and levels are left out. Its PAW file is pslibrary's, regenerated with an added f projector that was set by agreement with VASP."], "caution": "The crystal's structure or ground state is in some doubt; see the notes after the results.", "structure": {"origin_choice": 2, "cell": {"a": 6.998, "c": 6.246}, "sites": [["Er", "4a", 0, 0.75, 0.125], ["As", "4b", 0, 0.25, 0.375], ["O", "16h", 0, 0.0676, 0.1987]], "relaxed_in": "r²SCAN", "starting_structure": "a calculated one from the Materials Project"}, "values": {"band_gap_eV": 6.06, "gap_type": "direct", "valence_top_at": "Γ", "conduction_bottom_at": "Γ", "least_direct_gap_eV": 6.06}, "ground_state": {"method": "r²SCAN", "program": "our DFT code", "energy_above_hull_meV_per_atom": 0, "band_gap_eV": 4.81, "magnetic_order_without_4f_moments": "none"}, "notes_on_the_results": {"notes": ["The remaining notes are on the crystal's structure and ground state.", "Learned potentials relaxed some other structures of this formula and put them higher, and DFT didn't calculate them, so one may still be lower."], "on_the_method": {"known_error": "In our tests on 19 crystals other than halides to which it gave over 6 eV, HSE06 missed the measured gap, mostly an edge of absorption, by 0.65 eV on average, and was usually too narrow."}}, "run_times": {"this_property": ["Our DFT code, HSE06 single point with band energies (12 atoms, 32 k-points, bands at 2 k-points): 30 s on 16 vCPUs (Intel Xeon)."]}}